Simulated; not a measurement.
{"formula": "InAlIrO6", "space_group": "P-31c", "property": "electronic permittivity and Born charges", "method": {"name": "HSE06 perturbation theory, with the ions held, on the structure from r²SCAN, in its magnetic order and averaged over that order's domains", "program": "dft", "known_error": "In our tests of HSE06 on 15 magnetic insulators, beside four in which it gave no value or didn't finish, the electronic permittivity was typically 6% from the measured one, and no crystal's mean error was much over 10%, except in two compounds of Eu, whose values were 20 and 51% too high, but no tested crystal had a moment on a 4d or 5d metal."}, "notes": ["The indices and the reflectance, at normal incidence, hold well below the gap and above the vibrations, and the polarisability is by Clausius and Mossotti's relation. A single permittivity is a mean over directions, and the single index and the reflectance follow from the mean electronic permittivity. The principal indices are listed lowest first, and the birefringence is their spread.", "Tensors have x along a and y in the plane of a and b, and a Born tensor is that of the atom at its site's listed position, with a row for each direction of the field.", "The structure's stability wasn't tested in HSE06.", "The values leave out spin–orbit coupling.", "The remaining notes are on the crystal's structure and ground state.", "The magnetic orders were compared without spin–orbit coupling, which is strong on Ir, and can change which is lowest.", "r²SCAN can choose the wrong magnetic order, or give one to a crystal that really has none."], "caution": "Some of these results are doubtful; see the notes after them.", "structure": {"cell": {"a": 4.991, "c": 9.112}, "sites": [["In", "2b", 0, 0, 0], ["Al", "2c", "1/3", "2/3", 0.25], ["Ir", "2d", "2/3", "1/3", 0.25], ["O", "12i", 0.0054, 0.3606, 0.1373]], "relaxed_in": "r²SCAN", "starting_structure": "a calculated one from the Alexandria database"}, "values": {"electronic_permittivity": 6.77, "refractive_index": 2.6, "principal_refractive_indices": [2.428, 2.684, 2.684], "birefringence": 0.256, "reflectance_below_the_gap": 0.198, "electronic_polarisability_Å3_per_formula_unit": 15.4, "electronic_permittivity_tensor": [[7.21, 0, 0], [0, 7.21, 0], [0, 0, 5.89]], "born_charges_e": [{"site": "In", "mean": 4.36, "tensor": [[3.75, -1.57, 0], [1.57, 3.75, 0], [0, 0, 5.58]]}, {"site": "Al", "mean": 3.14, "tensor": [[4.46, 0, 0], [0, 4.46, 0], [0, 0, 0.5]]}, {"site": "Ir", "mean": 6.67, "tensor": [[7.13, 0, 0], [0, 7.13, 0], [0, 0, 5.74]]}, {"site": "O", "mean": -2.36, "tensor": [[-3.3, -0.15, 1.03], [-0.66, -1.81, -0.01], [1.18, -0.3, -1.97]]}]}, "ground_state": {"method": "r²SCAN", "program": "dft", "energy_above_hull_meV_per_atom": 42, "magnetic_order": "antiferromagnetic", "kind_of_order_is_decided_in_this_method": false}, "notes_on_the_results": {"notes": ["Where the gap without exact exchange is narrow or closed, as it is here, HSE06's electronic permittivity can be far off.", "The remaining notes are on the crystal's structure and ground state.", "The magnetic order is undecided, since the states that were compared may fill their orbitals differently.", "Without a U, the gap in r²SCAN of a compound with moments on an open d shell can be several times too narrow."]}, "run_times": {"this_property": ["HSE06 single point (36 atoms, 24 k-points, spin-polarised): 43 s on 16 vCPUs (AMD EPYC).", "HSE06 DFPT permittivity and Born charges with their ground state (36 atoms, 24 k-points, further k-points of its own for the field's response, spin-polarised): 23 min on 32 vCPUs (Intel Xeon).", "Together these used 13 vCPU-hours."]}}